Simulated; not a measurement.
{"formula": "La6ScIn", "space_group": "P4/mmm", "property": "relaxed structure and formation energy", "method": {"name": "r²SCAN", "program": "dft", "known_error": "On alloys and other crystals with few anions or none in our tests, it missed measured formation enthalpies by 0.05 eV per atom and volumes by 1.5% on average. Its competing phases and elements may have used any of our builds. Put on one zero, their energies agreed within 0.13 meV per atom in nine of ten, but about one magnetic run in fifty ended in another state."}, "notes": ["A learned potential took the relaxation's first steps, and DFT finished it. No distortion of lower symmetry was looked for, except any that an order of spins or orbitals brings, so the crystal may be unstable against one.", "The hull is built from a list of measured and predicted phases of these elements, in the same method. Most of those were relaxed by a learned potential and then loosely by DFT, which in a few left the potential's cell as it was.", "In our tests the cohesive energies of 22 transition metals missed by 0.4 eV per atom on average, and a compound carries its elements' errors in proportion.", "The states at the Fermi level are averaged over about 0.1 eV.", "A label such as La1 counts that element's sites, in the structure's order.", "The formation energy is relative to double hcp La, hcp Sc (ferromagnetic in r²SCAN, unlike the real metal; the moments lower that metal by about 40 meV per Sc atom) and tetragonal In.", "Our list of phases has no other structure of this formula, so none was compared."], "caution": "Some of these results are doubtful; see the notes after them.", "values": {"formation_energy_eV_per_atom": -0.155, "energy_above_hull_meV_per_atom": 40, "cohesive_energy_eV_per_atom": 3.91, "band_gap_eV": 0.0, "states_at_fermi_level_per_eV_per_atom": 1.11, "unenhanced_sommerfeld_coefficient_mJ_per_K2_per_mol_of_atoms": 2.61, "density_g_per_cm3": 6.1, "volume_Å3_per_atom": 33.8, "magnetic_order": "antiferromagnetic", "kind_of_order_is_decided_in_this_method": true, "net_moment_μB_per_formula_unit": 0.0, "dimensions_of_bonding": 3, "is_polar": false, "nearest_neighbours_Å": {"La–In": 3.61, "La–La": 3.61, "La–Sc": 3.62}, "neighbours": {"La1": "4 Sc at 3.62 Å and 8 La at 3.65 Å [cuboctahedron]", "La2": "8 La at 3.61 Å and 4 In at 3.62 Å [cuboctahedron]", "La3": "8 La (2 at 3.61, 4 at 3.62 and 2 at 3.65 Å), 2 In at 3.61 Å and 2 Sc at 3.65 Å [cuboctahedron]", "Sc": "12 La (4 at 3.62 and 8 at 3.65 Å) [cuboctahedron]", "In": "12 La (8 at 3.61 and 4 at 3.62 Å) [cuboctahedron]"}, "lowest_mixture_of_other_formulas": [{"formula": "La3In", "space_group": "P6_3/mmc", "share_of_atoms": 0.5, "formation_energy_eV_per_atom": -0.392, "structure_is_by_analogy": true}, {"formula": "La", "share_of_atoms": 0.375}, {"formula": "Sc", "share_of_atoms": 0.125}], "energy_above_that_mixture_meV_per_atom": 40}, "structure": {"cell": {"a": 5.123, "c": 10.301}, "sites": [["La", "1a", 0, 0, 0], ["La", "1b", 0, 0, 0.5], ["La", "4i", 0, 0.5, 0.2525], ["Sc", "1c", 0.5, 0.5, 0], ["In", "1d", 0.5, 0.5, 0.5]], "relaxed_in": "r²SCAN", "before_relaxation": {"source": "a calculated one from the Alexandria database", "space_group": "P4/mmm", "cell": {"a": 5.091, "c": 10.242}, "sites": [["La", "1a", 0, 0, 0], ["La", "1b", 0, 0, 0.5], ["La", "4i", 0, 0.5, 0.2511], ["Sc", "1c", 0.5, 0.5, 0], ["In", "1d", 0.5, 0.5, 0.5]]}}, "notes_on_the_results": {"notes": ["The La₃In in the mixture lies 6 meV per atom below a measured form, which is in space group Pm-3m (COD 1538828).", "Only some starts reach its moments, and DFT often gives such a metal moments that the real one lacks, so this one's may not be real."]}, "run_times": {"relaxation_and_ground_state": ["The learned potential PET-MAD, first guess at the structure, which DFT may not use (8 atoms): 9 s on 4 vCPUs (Intel Xeon).", "r²SCAN single point, 20 runs: from 8 s (8 atoms, 128 k-points, light settings) to 2.0 min (16 atoms, 75 k-points, spin-polarised, light settings) on 4 vCPUs, summing to 13 min.", "r²SCAN single point, 2 runs (16 atoms, spin-polarised): 17 s (64 k-points, light settings) and 67 s (200 k-points) on 16 vCPUs (AMD EPYC).", "r²SCAN relaxation (8 atoms, 144 k-points, 5 steps): 30 s on 4 vCPUs (AMD EPYC).", "r²SCAN relaxation (16 atoms, 75 k-points, spin-polarised, 4 steps): 46 s on 16 vCPUs (AMD EPYC).", "r²SCAN single point with band energies (16 atoms, 200 k-points, bands at 58 k-points, spin-polarised): 1.8 min on 16 vCPUs (AMD EPYC).", "Together these used 1.9 vCPU-hours."]}}